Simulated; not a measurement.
{"formula": "Nd2Ta2O7Cl2", "space_group": "C2/m", "property": "electric field gradients and quadrupole couplings", "method": {"name": "r²SCAN", "program": "our DFT code", "known_error": "In our tests on 74 crystals, 83 quadrupole couplings of various elements lay typically 10% from the measured ones, and within 25% four times in five, though small ones can be far off."}, "notes": ["The gradients are for atoms at rest. Vzz is the tensor's principal value of largest size. A coupling is the size of eQVzz/h, for the isotope's tabulated quadrupole moment Q (Stone, IAEA, INDC(NDS)-0833, 2021). A site's number counts its element's sites in the structure's order.", "Spin–orbit coupling is left out, which can move the gradients at and beside Ta. In our tests it moved some heavy elements' by next to nothing, and Bi's in Bi₂Se₃ by over half.", "Any hyperfine field from the 4f moments of Nd is left out.", "The remaining notes are on the crystal's structure and ground state.", "Nd is calculated as trivalent, with its 4f electrons held in the core, so their moment and levels are left out. Its PAW file is pslibrary's, regenerated with an added f projector that was set by agreement with VASP.", "The gap in r²SCAN is usually too narrow, but the 4f levels that are left out, above all Pr's and Tb's, can really lie inside a wide gap, and make the real one narrower still.", "The ground state's values with spin–orbit coupling are our DFT code's without it, plus the changes that VASP finds in r²SCAN, since our DFT code can't add it with our PAW files that hold 4f electrons in the core."], "caution": "Some of these results are doubtful; see the notes after them.", "values": {"sites": {"Nd": {"Vzz_1e21_V_per_m2": null}, "Ta": {"Vzz_1e21_V_per_m2": 15.8, "asymmetry": 0.16, "isotope": "181Ta", "quadrupole_coupling_size_MHz": 1213, "highest_NQR_line_MHz": 259}, "O1": {"Vzz_1e21_V_per_m2": 2.61, "asymmetry": 0.08, "isotope": "17O", "quadrupole_coupling_size_MHz": 1.62, "highest_NQR_line_MHz": 0.484}, "O2": {"Vzz_1e21_V_per_m2": 0.85, "asymmetry": 0.28, "isotope": "17O", "quadrupole_coupling_size_MHz": 0.528, "highest_NQR_line_MHz": 0.156}, "O3": {"Vzz_1e21_V_per_m2": 2.48, "asymmetry": 0.6, "isotope": "17O", "quadrupole_coupling_size_MHz": 1.53, "highest_NQR_line_MHz": 0.434}, "O4": {"Vzz_1e21_V_per_m2": -2.97, "asymmetry": 0.79, "isotope": "17O", "quadrupole_coupling_size_MHz": 1.84, "highest_NQR_line_MHz": 0.504}, "Cl": {"Vzz_1e21_V_per_m2": 3.4, "asymmetry": 0.83, "Vzz_axis": "at 38° to its shortest bond (to Nd)", "isotope": "35Cl", "quadrupole_coupling_size_MHz": 6.73, "highest_NQR_line_MHz": 3.73}}}, "structure": {"cell": {"a": 15.408, "b": 3.923, "c": 6.912, "beta": 113.61}, "sites": [["Nd", "4i", 0.3085, 0, 0.3358], ["Ta", "4i", 0.0344, 0, 0.2977], ["O", "2a", 0, 0, 0], ["O", "4i", 0.0809, 0, 0.6528], ["O", "4i", 0.1741, 0, 0.4298], ["O", "4i", 0.4553, 0, 0.6638], ["Cl", "4i", 0.3219, 0, 0.9333]], "relaxed_in": "r²SCAN", "starting_structure": "a calculated one from the Materials Project"}, "ground_state": {"method": "r²SCAN", "program": "our DFT code", "energy_above_hull_meV_per_atom": 0, "magnetic_order_without_4f_moments": "none"}, "notes_on_the_results": {"notes": ["In 10²¹ V/m², Vzz comes out as +3.07 (asymmetry 0.29) at Nd. That isn't given as a value, since the 4f electrons are frozen as a round shell, which leaves out their own gradient.", "By Löwdin's projections, Cl's p orbital along the axis of Vzz holds 1.78 electrons, and the two across it 1.85 each on average. These counts move charge from anions to cations, so they compare only between sites with like neighbours, and to about 0.03 electron. In our tests an imbalance of under 0.2 electron followed the gradient poorly.", "Where the asymmetry is near 1, Vzz's sign and axis say little."]}, "run_times": {"this_property": ["Our DFT code, r²SCAN single point with electric field gradients (13 atoms, 192 k-points): 15 s on 4 vCPUs (AMD EPYC).", "Our DFT code, r²SCAN single point (13 atoms, 192 k-points): 26 s on 4 vCPUs (AMD EPYC).", "Together these used 2.7 vCPU-minutes."]}}